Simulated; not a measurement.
{"formula": "Gd2Hf2O7", "space_group": "C2/m", "property": "lattice thermal conductivity", "of": {"temperature_K": 300}, "method": {"name": "the phonons' Boltzmann equation with three-phonon, four-phonon and isotope scattering but none by spins, and wave-like tunnelling between branches, on forces from r²SCAN", "program": "The DFT code, phono3py 4.13 and FourPhonon 1.3, with our own scripts for the force constants", "known_error": "In our test of r²SCAN near 300 K on 44 crystals that are bonded in three dimensions, it lay typically 13% above single crystals' measured values and 50% above polycrystals', and one in ten was off by a factor of 2. None of those was a metal or a magnet, or held hydrogen."}, "notes": ["The crystal is taken as perfectly ordered, and any mixing of its elements on one kind of site, as in a solid solution, would usually lower the conductivity, and greatly if their masses differ widely.", "The conductivity is a mean over directions, for the perfect lattice as it is at 0 K, whether or not that survives to this temperature.", "The force constants were fitted to the forces in 128 randomly displaced supercells, with Born charges found by perturbation theory with PBEsol, on the crystal as relaxed in that.", "The forces are those of the antiferromagnetic state that was calculated, at 0 K. Heat that the spins carry is left out, and so is their scattering of phonons. That scattering would lower the lattice's part, above all where the spins are disordered. In our test at 300 K, MnF₂, MnO and MnTe, and NiO and Fe₂O₃ with a U, came out at 0.7 to 1.4 times their measured conductivities, but Cr₂O₃ at 3.4 times.", "The strongest bonds set the cubic forces' share, which says little of a loosely held atom.", "The carriers' medians are weighted by the heat that each mode carries, and that of the free path needn't be the product of the other two. These medians follow whichever modes still carry the heat, so more scattering can raise them.", "Branches are counted from the lowest at each wavevector.", "The phonons' mesh has 990 wavevectors, and a listed mode's share of the heat is that of all its equivalent wavevectors together. The modes nearest Γ also stand for the longer waves that the mesh misses, so their shares, and those of the lowest frequencies, depend on the mesh.", "Tunnelling between branches is in the conductivity, and is left out of the shares of the heat and of the medians.", "An element's sites are numbered in the order in which the structure lists them.", "The heat capacity and the diffusivity too are the vibrations' alone.", "Wavevectors q are in the reciprocal axes of the conventional cell.", "The values leave out spin–orbit coupling.", "The remaining notes are on the crystal's structure and ground state.", "The gap in r²SCAN is typically 20 to 30% too narrow, by our tests.", "r²SCAN can choose the wrong magnetic order, or give one to a crystal that really has none."], "values": {"conductivity_W_per_m_K": 5.7, "conductivity_by_axis_W_per_m_K": {"a": 6.3, "b": 5.1, "c": 5.7}, "isotopically_pure_conductivity_W_per_m_K": 5.7, "conductivity_in_100_nm_grains_W_per_m_K": 3.8, "conductivity_by_axis_within_one_100_nm_grain_W_per_m_K": {"a": 4.3, "b": 3.5, "c": 3.8}, "frequency_below_which_heat_is_carried_in_100_nm_grains_cm-1": {"50%": 59, "90%": 261}, "percent_of_heat_by_the_lowest_three_branches_in_100_nm_grains": 64, "lattice_thermal_diffusivity_mm2_per_s": 2.9, "isochoric_heat_capacity_MJ_per_m3_K": 1.99, "heat_carriers": {"median_free_path_nm": 37, "median_speed_km_per_s": 2.5, "median_lifetime_ps": 14, "percent_of_heat_capacity_that_carries_half_the_heat": 1.4}, "frequency_below_which_heat_is_carried_cm-1": {"50%": 44, "90%": 159}, "percent_of_heat_by_frequency_cm-1": {"0 to 50": 56, "50 to 100": 25, "100 to 150": 9, "150 to 200": 3, "200 to 250": 1, "250 to 300": 1, "300 to 350": 1, "over 350": 5}, "percent_of_heat_by_branch": {"1": 33, "2": 29, "3": 14, "4": 4, "5": 2, "6": 3, "7 to 33": 16}, "modes_that_carry_the_most_heat": [{"branch": 2, "at": "q = (0, 1/5, 0)", "equivalent_wavevectors": 2, "frequency_cm-1": 18, "speed_km_per_s": 2.6, "lifetime_ps": 170, "percent_of_heat": 2.2}, {"branch": 2, "at": "q = (0, 0, 1/11)", "equivalent_wavevectors": 2, "frequency_cm-1": 14, "speed_km_per_s": 2.9, "lifetime_ps": 180, "percent_of_heat": 2.1}, {"branch": 2, "at": "q = (0, 1/5, 1/11)", "equivalent_wavevectors": 4, "frequency_cm-1": 21, "speed_km_per_s": 3.4, "lifetime_ps": 65, "percent_of_heat": 2.1}, {"branch": 1, "at": "q = (0, 1/5, 1/11)", "equivalent_wavevectors": 4, "frequency_cm-1": 16, "speed_km_per_s": 2.6, "lifetime_ps": 97, "percent_of_heat": 1.9}, {"branch": 2, "at": "q = (1/9, 0, 0)", "equivalent_wavevectors": 2, "frequency_cm-1": 14, "speed_km_per_s": 2.8, "lifetime_ps": 180, "percent_of_heat": 1.9}, {"branch": 1, "at": "q = (1/9, 0, 0)", "equivalent_wavevectors": 2, "frequency_cm-1": 13, "speed_km_per_s": 2.6, "lifetime_ps": 190, "percent_of_heat": 1.8}, {"branch": 3, "at": "q = (0, 0, 1/11)", "equivalent_wavevectors": 2, "frequency_cm-1": 26, "speed_km_per_s": 4.6, "lifetime_ps": 53, "percent_of_heat": 1.6}, {"branch": 2, "at": "q = (1/9, 0, −1/11)", "equivalent_wavevectors": 2, "frequency_cm-1": 18, "speed_km_per_s": 2.7, "lifetime_ps": 130, "percent_of_heat": 1.3}], "heat_capacity_weighted_anharmonic_linewidth_percent_of_frequency": 2.4, "cubic_forces_at_classical_thermal_displacements_percent_of_harmonic": 15, "four_phonon_percent_of_heat_carrying_phonons_scattering": 10, "tunnelling_percent_of_conductivity": 5}, "measured": ["Measured on Gd2Hf2O7 (Fd-3m): thermal conductivity 1.8 W/(m K) (polycrystal, 295 K)."], "structure": {"cell": {"a": 6.945, "b": 9.613, "c": 5.563, "beta": 100.14}, "sites": [["Gd", "4g", 0, 0.3085, 0], ["Hf", "4i", 0.2558, 0, 0.3999], ["O", "2c", 0, 0, 0.5], ["O", "4i", 0.4417, 0, 0.7254], ["O", "8j", 0.2316, 0.1703, 0.202]], "relaxed_in": "r²SCAN", "starting_structure": "a calculated one from the Alexandria database"}, "ground_state": {"method": "r²SCAN", "program": "dft", "energy_above_hull_meV_per_atom": 117, "magnetic_order": "antiferromagnetic"}, "notes_on_the_results": {"notes": ["The conductivity would be 11% higher without four-phonon scattering, and 1% lower in the relaxation-time approximation.", "Our own correction for the longest sound waves, which phono3py's mesh samples poorly, gives 10% of the conductivity.", "The grains' walls are taken to scatter every phonon. The conductivity in grains includes 0.29 W/(m K) of tunnelling, which was calculated again with the walls' scattering added to the modes' widths. The values by axis within one grain include tunnelling.", "Tunnelling isn't calculated again for the mean values without four-phonon scattering and with one isotope of each element, but is held at 0.29 W/(m K).", "By the fitted force constants, the lowest optical mode at Γ is 66 cm⁻¹, moving the atoms mostly along b, with 57% of its kinetic energy on Hf and 39% on O (39% on O3); and the lowest mode of the waves that double the cell, at q = (1/2, 1/2, 0), is 30 cm⁻¹, with 45% of its kinetic energy on Hf, 44% on Gd and 11% on O. Under 40 cm⁻¹ the fit can be off by tens of cm⁻¹, and can hide a weak instability. A mode can be low because its atoms are heavy, so these shares needn't show which atom is held most loosely.", "A separate calculation of its harmonic spectrum, by frozen waves, found no imaginary mode at its own wavevectors.", "The remaining notes are on the crystal's structure and ground state.", "The crystal lies 117 meV per atom above another structure of this formula, one from the Materials Project in space group Fd-3m."]}, "run_times": {"this_property": ["Drawing of randomly displaced supercells: 2 s on 4 vCPUs (AMD EPYC).", "r²SCAN single point, 106 runs (spin-polarised): from 12 s (44 atoms, 4 k-points) to 40 s (55 atoms, 9 k-points) on 16 vCPUs (AMD EPYC), summing to 38 min.", "r²SCAN single point, 26 runs (spin-polarised): from 34 s (33 atoms, 4 k-points) to 48 s (55 atoms, 2 k-points) on 4 vCPUs (AMD EPYC), summing to 17 min.", "PBEsol single point, 2 runs (11 atoms, spin-polarised): 19 s (48 k-points) and 53 s (240 k-points) on 4 vCPUs (AMD EPYC).", "PBEsol relaxation (11 atoms, 48 k-points, spin-polarised, 6 steps): 27 s on 4 vCPUs (AMD EPYC).", "PBEsol single point with band energies, 2 runs (11 atoms, 240 k-points, spin-polarised): 16 s (bands at 10 k-points) and 22 s (bands at 104 k-points) on 16 vCPUs (AMD EPYC).", "PBEsol DFPT permittivity and Born charges with their ground state (11 atoms, 48 k-points, further k-points of its own for the field's response, spin-polarised): 28 s on 16 vCPUs (AMD EPYC).", "phono3py and FourPhonon, phonon Boltzmann transport with three-phonon scattering and randomly sampled four-phonon processes, after a fit of force constants to given forces (11 atoms, 990 three-phonon q-points): 7.6 min on 16 vCPUs (AMD EPYC).", "Together these used 14 vCPU-hours."]}}